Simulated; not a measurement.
{"formula": "HfTiCu4Al2", "space_group": "P4/mmm", "property": "electric field gradients and quadrupole couplings", "method": {"name": "r²SCAN", "program": "dft", "known_error": "In our tests on 74 crystals, 83 quadrupole couplings of various elements lay typically 10% from the measured ones, and within 25% four times in five, though small ones can be far off."}, "notes": ["The gradients are for atoms at rest. Vzz is the tensor's principal value of largest size. A coupling is the size of eQVzz/h, for the isotope's tabulated quadrupole moment Q (Stone, IAEA, INDC(NDS)-0833, 2021). A site's number counts its element's sites in the structure's order.", "Spin–orbit coupling is left out, which can move the gradients at and beside Hf. In our tests it moved some heavy elements' by next to nothing, and Bi's in Bi₂Se₃ by over half.", "At Hf, Ti, Al1 and Al2, a coarser mesh of k-points may change the gradient by up to a quarter, or by 0.04 × 10²¹ V/m² where it is small."], "structure": {"cell": {"a": 4.294, "c": 6.075}, "sites": [["Hf", "1a", 0, 0, 0], ["Ti", "1d", 0.5, 0.5, 0.5], ["Cu", "4i", 0, 0.5, 0.2626], ["Al", "1b", 0, 0, 0.5], ["Al", "1c", 0.5, 0.5, 0]], "relaxed_in": "r²SCAN", "starting_structure": "a calculated one from the Open Quantum Materials Database"}, "values": {"sites": {"Hf": {"Vzz_1e21_V_per_m2": -3.13, "asymmetry": 0.0, "isotope": "177Hf", "quadrupole_coupling_size_MHz": 255, "highest_NQR_line_MHz": 54.7}, "Ti": {"Vzz_1e21_V_per_m2": 0.69, "asymmetry": 0.0, "isotope": "49Ti", "quadrupole_coupling_size_MHz": 4.11, "highest_NQR_line_MHz": 0.88}, "Cu": {"Vzz_1e21_V_per_m2": 0.48, "asymmetry": 0.78, "Vzz_axis": "at right angles to c", "isotope": "63Cu", "quadrupole_coupling_size_MHz": 2.57, "highest_NQR_line_MHz": 1.41}, "Al1": {"Vzz_1e21_V_per_m2": -0.41, "asymmetry": 0.0, "isotope": "27Al", "quadrupole_coupling_size_MHz": 1.45, "highest_NQR_line_MHz": 0.435}, "Al2": {"Vzz_1e21_V_per_m2": 0.46, "asymmetry": 0.0, "isotope": "27Al", "quadrupole_coupling_size_MHz": 1.62, "highest_NQR_line_MHz": 0.487}}}, "ground_state": {"method": "r²SCAN", "program": "dft", "energy_above_hull_meV_per_atom": 14, "magnetic_order": "none"}, "notes_on_the_results": {"notes": ["By Löwdin's projections, Cu's d orbitals hold 9.67 electrons, and dxy + dx²−y² − (dxz + dyz)/2 − dz² is 0.00, with z along the axis of Vzz. These counts move charge from anions to cations, so they compare only between sites with like neighbours, and to about 0.03 electron. A positive imbalance makes Vzz more positive, but uneven p orbitals, which aren't counted, often outweigh it."]}, "run_times": {"this_property": ["r²SCAN single point with electric field gradients (8 atoms, 3,528 k-points): 15 s on 16 vCPUs (AMD EPYC).", "r²SCAN single point with electric field gradients (8 atoms, 1,694 k-points): 33 s on 4 vCPUs (AMD EPYC).", "r²SCAN single point (8 atoms, 768 k-points): 26 s on 4 vCPUs (AMD EPYC).", "Together these used 7.9 vCPU-minutes."]}}